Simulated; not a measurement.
{"material": "amorphous BaO on monolayer WS₂", "family": "amorphous insulators on monolayer channels", "design": {"channel": "WS2", "host": "Ba", "guest": null, "share": 0.4, "nitrogen": 0}, "what": "one periodic stack of amorphous BaO and monolayer WS₂, with two interfaces", "formula": "Ba49W12H8O53S24", "method": "A stack is periodic, with one perfect trigonal prismatic sheet of 12 formula units between the two faces of a film of the insulator. The film was melted and quenched alone by the learned potential PET-MAD, with every mass set to 25 u, and four hydrogens on each face, which extra anions balance (two H₂O in an oxide). Restraints kept it within 21 Å, the anions apart, and each hydrogen on an anion near its face. That potential, with D3's dispersion, laid the sheet on the film and set the stack's height. Then r²SCAN+rVV10 relaxed its atoms for up to about eight steps at Γ, and r²SCAN at one other k-point lined up the sheet and the film's middle by the potentials at their atoms. The insulator's edges are medians over 6 cells of the glass alone, which PET-MAD quenched and r²SCAN relaxed. They are from PBE0 with 1/ε∞ of exact exchange, in one snapshot of PET-MAD's zero-point and 300 K vibrations. The sheet is cut from the 2H crystal, as r²SCAN+rVV10 relaxes that. Its edges are the free sheet's in HSE06, each moved as spin–orbit coupling moves r²SCAN's. The code is our DFT code, but for the crystal, the spin–orbit shifts and the glass's ε∞, which are VASP's.", "check_against_measurements": {"summary": "This method failed its check, against 20 barriers for holes by photoemission on MoS₂ and WS₂ of one or more layers. A change of insulator was 1.31 eV off (root mean square), where 0.5 was allowed and predicting no change gives 1.28. The values were 1.0 eV off, and the worst, one each of TiO₂ and ZnO, 2.5 eV. Three changes of channel on silica were 0.95 eV off, against 0.57. Six conduction edges by internal photoemission were from 0.4 eV too low to 1.4 eV too high. These figures are from before hydrogen was tethered to the anions in the melt. The channel's gap, which the barrier for electrons subtracts, is unchecked, as are the density, the permittivity and the bonds.", "properties": {}}, "caveats": ["The barriers rest on the dipoles of the film's faces, which the potential and the assumed amount of hydrogen set, and the standard errors leave that out. The potential feels no long-range field, and nothing keeps a film unpolarised. So a stack's barriers are for the film's middle, between faces whose own can differ by 2 eV. An insulator that is grown on a sheet may meet it quite differently, and its screening of the sheet's gap isn't included.", "A stack has a gap if r²SCAN gives it over 0.3 eV at its one k-point. The others are averaged in, and the mean is unsound if they are the majority.", "By our own rule, a cell is partly crystallised if its cations' strongest Bragg peak is over half a perfect crystal's. Glassy ones have 0.15 to 0.4 of it, and some lie between.", "The hybrid's gaps of these glasses can miss those of real films by about 2 eV either way. Silica's is 9.9 eV against a measured 8.9 (Afanas'ev and Stesmans, 2000).", "The quick quench leaves defects in some films, such as molecules of water, or silicon with under four anions."], "this_stack": {"electron_barrier_ev": null, "hole_barrier_ev": null, "r2scan_gap_at_one_k_point_ev": 0.096}, "mean_of_all_stacks": {"electron_barrier_ev": null, "hole_barrier_ev": null, "percent_with_a_gap": 14.286}, "partly_crystallised": false, "strongest_bragg_peak_of_the_cations": 0.243, "closest_pair_across_without_hydrogen": {"atoms": "S–O", "angstrom": 3.07}, "hydrogens_on_no_anion": 0, "quench_ps": 15.0, "structure_from_learned_potential": {"lattice_angstrom": [[10.97, 0.0, 0.0], [-5.485, 9.5, 0.0], [0.0, 0.0, 28.731]], "sites_fractional": [["W", 0.1918, 0.6759, 0.042], ["S", 0.8584, 0.3436, 0.9881], ["S", 0.8584, 0.3428, 0.0972], ["W", 0.3594, 0.0121, 0.0423], ["S", 0.0256, 0.6752, 0.9881], ["S", 0.0269, 0.6774, 0.0968], ["W", 0.1931, 0.1773, 0.0425], ["S", 0.8597, 0.8429, 0.9874], ["S", 0.8598, 0.8417, 0.0946], ["W", 0.358, 0.5087, 0.0423], ["S", 0.0264, 0.1779, 0.9884], ["S", 0.0246, 0.1762, 0.0967], ["W", 0.526, 0.8438, 0.0416], ["S", 0.1921, 0.5096, 0.9876], ["S", 0.192, 0.5101, 0.0966], ["W", 0.5252, 0.3436, 0.043], ["S", 0.1928, 0.0112, 0.9879], ["S", 0.1922, 0.0101, 0.0968], ["W", 0.6923, 0.6758, 0.0419], ["S", 0.3596, 0.3433, 0.988], ["S", 0.3586, 0.3438, 0.0973], ["W", 0.8591, 0.01, 0.0417], ["S", 0.5247, 0.6752, 0.9878], ["S", 0.5269, 0.6775, 0.0958], ["W", 0.6923, 0.1778, 0.0424], ["S", 0.3585, 0.8442, 0.9878], ["S", 0.3594, 0.8451, 0.0953], ["W", 0.8593, 0.5096, 0.0428], ["S", 0.526, 0.1788, 0.9883], ["S", 0.5257, 0.1768, 0.0973], ["W", 0.0275, 0.8432, 0.0418], ["S", 0.6926, 0.5093, 0.9885], ["S", 0.6927, 0.511, 0.097], ["W", 0.0248, 0.3438, 0.0424], ["S", 0.693, 0.0111, 0.9876], ["S", 0.6916, 0.0101, 0.0957], ["Ba", 0.304, 0.0175, 0.8718], ["Ba", 0.9152, 0.6145, 0.5881], ["O", 0.6147, 0.937, 0.223], ["Ba", 0.9474, 0.6639, 0.871], ["Ba", 0.9444, 0.9881, 0.5408], ["Ba", 0.6812, 0.4273, 0.4845], ["Ba", 0.4877, 0.47, 0.8438], ["O", 0.2634, 0.0253, 0.675], ["Ba", 0.7181, 0.2343, 0.6242], ["Ba", 0.5308, 0.046, 0.4784], ["O", 0.092, 0.0335, 0.4464], ["Ba", 0.9958, 0.4858, 0.7115], ["O", 0.208, 0.478, 0.3606], ["Ba", 0.8931, 0.2761, 0.5153], ["O", 0.044, 0.1787, 0.223], ["O", 0.8925, 0.0834, 0.6134], ["O", 0.4724, 0.5705, 0.2261], ["Ba", 0.2819, 0.0396, 0.3886], ["Ba", 0.2579, 0.5968, 0.51], ["Ba", 0.0664, 0.2111, 0.3913], ["O", 0.6589, 0.2692, 0.2289], ["O", 0.2167, 0.3162, 0.8413], ["O", 0.5703, 0.7581, 0.3849], ["O", 0.764, 0.7332, 0.5555], ["O", 0.2458, 0.7692, 0.8595], ["O", 0.4939, 0.4161, 0.7578], ["O", 0.3995, 0.0658, 0.7892], ["Ba", 0.184, 0.5421, 0.8193], ["O", 0.8142, 0.6252, 0.4284], ["O", 0.1157, 0.3581, 0.471], ["O", 0.5144, 0.04, 0.3458], ["Ba", 0.069, 0.6683, 0.268], ["O", 0.6861, 0.4255, 0.8784], ["O", 0.5996, 0.2078, 0.5438], ["O", 0.3334, 0.734, 0.2772], ["Ba", 0.4982, 0.9104, 0.7617], ["Ba", 0.515, 0.5062, 0.5852], ["O", 0.4581, 0.5333, 0.4927], ["O", 0.12, 0.8847, 0.5637], ["O", 0.096, 0.4755, 0.22], ["Ba", 0.8399, 0.716, 0.3511], ["Ba", 0.3703, 0.699, 0.193], ["O", 0.6431, 0.4221, 0.6409], ["O", 0.8846, 0.0714, 0.324], ["O", 0.1103, 0.8218, 0.3396], ["Ba", 0.0114, 0.9317, 0.6569], ["Ba", 0.9863, 0.4923, 0.4065], ["O", 0.9248, 0.5958, 0.787], ["Ba", 0.5999, 0.7731, 0.2924], ["O", 0.2601, 0.6995, 0.7331], ["O", 0.5879, 0.5189, 0.3199], ["Ba", 0.0639, 0.7935, 0.4781], ["O", 0.8758, 0.4596, 0.3214], ["Ba", 0.2113, 0.1952, 0.7669], ["Ba", 0.4096, 0.5725, 0.7195], ["O", 0.6982, 0.731, 0.8818], ["O", 0.2752, 0.2596, 0.5764], ["Ba", 0.0742, 0.0107, 0.2819], ["O", 0.9687, 0.4213, 0.6136], ["Ba", 0.452, 0.01, 0.2588], ["O", 0.7543, 0.2697, 0.728], ["Ba", 0.3488, 0.0896, 0.5915], ["Ba", 0.7256, 0.2658, 0.8189], ["O", 0.7328, 0.0008, 0.4879], ["Ba", 0.851, 0.1022, 0.7179], ["O", 0.0462, 0.9321, 0.8448], ["O", 0.4728, 0.2714, 0.4324], ["O", 0.8358, 0.7792, 0.253], ["Ba", 0.7111, 0.0296, 0.3876], ["Ba", 0.5047, 0.8177, 0.884], ["Ba", 0.1321, 0.844, 0.7631], ["O", 0.535, 0.9805, 0.6676], ["Ba", 0.8703, 0.2581, 0.2701], ["Ba", 0.4956, 0.2067, 0.7124], ["Ba", 0.2705, 0.4173, 0.2797], ["Ba", 0.2785, 0.2615, 0.4905], ["Ba", 0.6346, 0.8506, 0.625], ["O", 0.77, 0.2738, 0.4289], ["Ba", 0.788, 0.8248, 0.796], ["Ba", 0.1363, 0.3357, 0.6282], ["O", 0.5735, 0.0768, 0.8863], ["Ba", 0.6768, 0.7512, 0.4695], ["Ba", 0.271, 0.7843, 0.651], ["Ba", 0.7406, 0.5717, 0.713], ["O", 0.9906, 0.9742, 0.7396], ["O", 0.3753, 0.6164, 0.6184], ["O", 0.7756, 0.0426, 0.8057], ["O", 0.9972, 0.7001, 0.6728], ["O", 0.2037, 0.919, 0.2194], ["Ba", 0.433, 0.4819, 0.3925], ["Ba", 0.6616, 0.518, 0.2345], ["Ba", 0.624, 0.3149, 0.3559], ["O", 0.9612, 0.377, 0.8712], ["O", 0.2509, 0.2093, 0.3368], ["O", 0.4693, 0.6829, 0.8087], ["Ba", 0.3253, 0.7507, 0.3677], ["O", 0.1248, 0.3331, 0.7177], ["Ba", 0.9853, 0.1302, 0.8707], ["O", 0.6746, 0.7682, 0.7015], ["O", 0.2946, 0.8036, 0.4566], ["Ba", 0.8174, 0.9388, 0.1926], ["O", 0.9694, 0.5343, 0.5037], ["H", 0.6522, 0.2347, 0.1976], ["H", 0.19, 0.9373, 0.1877], ["H", 0.0649, 0.4332, 0.1898], ["H", 0.0854, 0.2295, 0.1947], ["H", 0.7246, 0.7274, 0.9133], ["H", 0.9354, 0.3765, 0.9032], ["H", 0.6139, 0.1237, 0.915], ["H", 0.6682, 0.391, 0.9098]]}, "structure_after_r2scan": {"lattice_angstrom": [[10.97, 0.0, 0.0], [-5.485, 9.5, 0.0], [0.0, 0.0, 28.731]], "sites_fractional": [["W", 0.2391, 0.7492, 0.0384], ["S", 0.9044, 0.4169, 0.9838], ["S", 0.9061, 0.4167, 0.0931], ["W", 0.4064, 0.083, 0.039], ["S", 0.0735, 0.7492, 0.9834], ["S", 0.0734, 0.7504, 0.0931], ["W", 0.2401, 0.2506, 0.0383], ["S", 0.9065, 0.9158, 0.9832], ["S", 0.9098, 0.9186, 0.0916], ["W", 0.4045, 0.5816, 0.0384], ["S", 0.0736, 0.2505, 0.9834], ["S", 0.0727, 0.2503, 0.0925], ["W", 0.5723, 0.9176, 0.0386], ["S", 0.2392, 0.5832, 0.9831], ["S", 0.2367, 0.5808, 0.0923], ["W", 0.5725, 0.4169, 0.0393], ["S", 0.241, 0.0842, 0.9838], ["S", 0.2391, 0.0833, 0.093], ["W", 0.7403, 0.7504, 0.0385], ["S", 0.4074, 0.4169, 0.9837], ["S", 0.4048, 0.4161, 0.0935], ["W", 0.9067, 0.0837, 0.0379], ["S", 0.572, 0.7498, 0.9846], ["S", 0.5716, 0.7497, 0.0926], ["W", 0.7388, 0.2501, 0.0388], ["S", 0.4047, 0.9158, 0.984], ["S", 0.4056, 0.9158, 0.0935], ["W", 0.9064, 0.584, 0.0387], ["S", 0.5718, 0.2506, 0.985], ["S", 0.5727, 0.2497, 0.0939], ["W", 0.0743, 0.9162, 0.0379], ["S", 0.7388, 0.5827, 0.9844], ["S", 0.7403, 0.5845, 0.0937], ["W", 0.0717, 0.4163, 0.0378], ["S", 0.7395, 0.0838, 0.9839], ["S", 0.7403, 0.0833, 0.0931], ["Ba", 0.2778, 0.9864, 0.8705], ["Ba", 0.8879, 0.5853, 0.5897], ["O", 0.6381, 0.9597, 0.2319], ["Ba", 0.9183, 0.6387, 0.8705], ["Ba", 0.9304, 0.974, 0.5456], ["Ba", 0.6675, 0.4013, 0.4827], ["Ba", 0.463, 0.4482, 0.8453], ["O", 0.232, 0.9936, 0.6804], ["Ba", 0.6927, 0.2041, 0.6238], ["Ba", 0.5135, 0.0235, 0.4797], ["O", 0.0872, 0.0084, 0.4459], ["Ba", 0.9655, 0.4597, 0.7146], ["O", 0.2044, 0.4573, 0.3579], ["Ba", 0.8826, 0.2541, 0.5157], ["O", 0.001, 0.1157, 0.2119], ["O", 0.8651, 0.0652, 0.6165], ["O", 0.5302, 0.613, 0.2156], ["Ba", 0.2773, 0.0232, 0.3876], ["Ba", 0.2465, 0.5732, 0.5145], ["Ba", 0.0743, 0.1944, 0.3843], ["O", 0.6368, 0.2463, 0.2479], ["O", 0.1889, 0.2954, 0.8447], ["O", 0.5693, 0.7463, 0.3911], ["O", 0.7457, 0.7164, 0.5638], ["O", 0.2123, 0.7351, 0.8688], ["O", 0.4614, 0.383, 0.7611], ["O", 0.3852, 0.031, 0.7914], ["Ba", 0.1599, 0.5194, 0.8227], ["O", 0.8169, 0.6196, 0.4344], ["O", 0.101, 0.3355, 0.4676], ["O", 0.5111, 0.0121, 0.356], ["Ba", 0.0773, 0.6247, 0.2744], ["O", 0.6654, 0.4073, 0.8849], ["O", 0.5707, 0.1896, 0.5442], ["O", 0.3534, 0.7086, 0.281], ["Ba", 0.4788, 0.882, 0.7509], ["Ba", 0.4896, 0.4749, 0.5838], ["O", 0.4514, 0.5078, 0.4932], ["O", 0.1027, 0.8508, 0.5723], ["O", 0.1233, 0.4493, 0.22], ["Ba", 0.8573, 0.6948, 0.3536], ["Ba", 0.3761, 0.701, 0.1966], ["O", 0.597, 0.3804, 0.6436], ["O", 0.8763, 0.049, 0.326], ["O", 0.1321, 0.8184, 0.3316], ["Ba", 0.9866, 0.9064, 0.6565], ["Ba", 0.988, 0.469, 0.4121], ["O", 0.8847, 0.5781, 0.7878], ["Ba", 0.6247, 0.7814, 0.3007], ["O", 0.2291, 0.6689, 0.7311], ["O", 0.5767, 0.5108, 0.3198], ["Ba", 0.0551, 0.7748, 0.4838], ["O", 0.8741, 0.4688, 0.3294], ["Ba", 0.1821, 0.1652, 0.7706], ["Ba", 0.3743, 0.5376, 0.7225], ["O", 0.676, 0.7118, 0.8825], ["O", 0.2296, 0.2186, 0.5751], ["Ba", 0.083, 0.9857, 0.2729], ["O", 0.9475, 0.4036, 0.6241], ["Ba", 0.4351, 0.9804, 0.2715], ["O", 0.7193, 0.2333, 0.7275], ["Ba", 0.3306, 0.0712, 0.5955], ["Ba", 0.6847, 0.2365, 0.8161], ["O", 0.7228, 0.9827, 0.4929], ["Ba", 0.8319, 0.0815, 0.7161], ["O", 0.0264, 0.9174, 0.844], ["O", 0.4617, 0.2572, 0.429], ["O", 0.8452, 0.7662, 0.2575], ["Ba", 0.7187, 0.0179, 0.3962], ["Ba", 0.5095, 0.8273, 0.8723], ["Ba", 0.1079, 0.818, 0.7597], ["O", 0.5008, 0.953, 0.6602], ["Ba", 0.8576, 0.2037, 0.2656], ["Ba", 0.4656, 0.1814, 0.7129], ["Ba", 0.3066, 0.4221, 0.2824], ["Ba", 0.2612, 0.2373, 0.4894], ["Ba", 0.6079, 0.8196, 0.6235], ["O", 0.7599, 0.2564, 0.4337], ["Ba", 0.7632, 0.7954, 0.7942], ["Ba", 0.1154, 0.3174, 0.63], ["O", 0.5485, 0.0845, 0.8956], ["Ba", 0.6716, 0.7319, 0.4741], ["Ba", 0.2324, 0.7504, 0.6459], ["Ba", 0.7074, 0.5453, 0.712], ["O", 0.96, 0.9507, 0.7406], ["O", 0.3425, 0.5904, 0.6069], ["O", 0.722, 0.0002, 0.8121], ["O", 0.9623, 0.6732, 0.6756], ["O", 0.2113, 0.8624, 0.2159], ["Ba", 0.4342, 0.4699, 0.3963], ["Ba", 0.6748, 0.5086, 0.2417], ["Ba", 0.6232, 0.2949, 0.3542], ["O", 0.9217, 0.3398, 0.869], ["O", 0.2525, 0.1894, 0.3292], ["O", 0.4384, 0.6533, 0.8072], ["Ba", 0.3283, 0.7317, 0.3741], ["O", 0.0971, 0.3025, 0.7199], ["Ba", 0.9566, 0.105, 0.8719], ["O", 0.6366, 0.7423, 0.7036], ["O", 0.2816, 0.7806, 0.4598], ["Ba", 0.7665, 0.8627, 0.1921], ["O", 0.9652, 0.5135, 0.5089], ["H", 0.6239, 0.2049, 0.2173], ["H", 0.1819, 0.8739, 0.1855], ["H", 0.0972, 0.3934, 0.1921], ["H", 0.0496, 0.1798, 0.1867], ["H", 0.6876, 0.678, 0.9122], ["H", 0.8733, 0.3454, 0.8962], ["H", 0.6357, 0.1298, 0.9126], ["H", 0.6206, 0.3205, 0.9025]]}, "definitions": "The barrier for holes is the channel's valence edge less the insulator's, and that for electrons is the insulator's conduction edge less the channel's. By our own rule, the glass's valence edge passes over one filled level for every 20 anions, which in oxides usually puts it 0.2 to 0.7 eV under the highest, and with nitrogen can put it further. Its conduction edge passes over up to as many empty levels that are spread over fewer than ten atoms.", "notes_on_the_results": {"why_null": "Most of this design's stacks have no gap, so charge can cross their interfaces and pin the line-up. The mean barriers are left null, as are those of each stack with no gap."}, "run_times": ["r²SCAN and HSE06 on the channel in our DFT code, 2 runs (3 to 12 atoms): 22 to 28 s each on 16 vCPUs (AMD EPYC, Intel Xeon).", "melt, quench and vibrations of the glass with PET-MAD, 6 runs (88 atoms): 935 to 1,506 s each on 4 vCPUs (AMD EPYC).", "r²SCAN relaxation of the glass in our DFT code, 6 runs (88 atoms): 201 to 2,735 s each on 16 vCPUs (AMD EPYC, Intel Xeon).", "levels of the glass in our DFT code, once with HSE06 and twice with dielectric-dependent PBE0, 6 runs (88 atoms): 299 to 526 s each on 16 vCPUs (AMD EPYC, Intel Xeon).", "melt and quench of the film with PET-MAD, 16 runs (110 atoms): 584 to 1,701 s each on 4 vCPUs (AMD EPYC, Intel Xeon).", "relaxation of the sheet on the film with PET-MAD and D3, 16 runs (146 atoms): 166 to 616 s each on 4 vCPUs (AMD EPYC).", "r²SCAN+rVV10 relaxation of the stack in our DFT code, 14 runs (146 atoms): 94 to 377 s each on 16 vCPUs (AMD EPYC, Intel Xeon).", "r²SCAN+rVV10 relaxation of the stack in our DFT code, with no result as it stopped with an error, 4 runs: 171 to 316 s each on 16 vCPUs (Intel Xeon)."]}